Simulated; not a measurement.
{"series": "Capture at the (+2/+1) level of B_Si in β-Si₃N₄, alone and with a neighbouring defect", "what_changes": "the neighbour", "about": "These values are gathered from the members' own records, and the series may have further members that aren't given here. A pair of members is compared in the methods that have both. The methods disagree on it if two put it in opposite orders, each by more than any stated margin, and it's otherwise too close to tell if one is within that margin. Signs are counted likewise. A percentage is null where the mean size is within the margin. Agreement between methods doesn't show that they're right.", "quantities": [{"quantity": "the level above the valence band, in eV", "methods_and_checks": ["DFT, in supercells of 120 to 224 sites, with the screened hybrid HSE06, r²SCAN with 1/ε∞ of exact exchange (DD-r²SCAN), the middle-range hybrid HISS and plain r²SCAN. Each has its own band edges and its own curves, along the line between the two charges' minima. A small v is a vacancy. HSE06's levels passed their lab check, missing 55 measured ones, mostly in Si, Ge and GaN, by 0.13 eV on average (10% of the gap), while HISS's and r²SCAN's failed it. HSE06's differences within a host missed by 0.14 eV, nearly their own mean size, its only three in oxides were about 0.4 eV too shallow, and no gate oxide or silicon nitride was checked."], "members": [{"member": "B_Si–v_N", "note": "It lies on site 1 of N's 2 kinds (3 Si at a mean 1.73 Å in the crystal). +1 is never the stable charge.", "HSE06": 1.59, "DD-r²SCAN": 2.09, "HISS": 2.16, "r²SCAN": 0.82}, {"member": "B_Si–C_N", "note": "It lies on site 1 of N's 2 kinds (3 Si at a mean 1.73 Å in the crystal). Its own record has further notes. It's outside the gap in r²SCAN.", "HSE06": 0.15, "DD-r²SCAN": 0.55, "HISS": 0.56, "r²SCAN": -0.53}, {"member": "B_Si–Si_N", "note": "It lies on site 1 of N's 2 kinds (3 Si at a mean 1.73 Å in the crystal). Its own record has further notes.", "HSE06": 1.52, "DD-r²SCAN": 1.99, "HISS": 1.99, "r²SCAN": 0.85}], "agreement": {"margin": 0.03, "all methods": {"on_each_member's_sign": {"agree": 2, "disagree": 1}, "on_each_pair's_order": {"agree": 2, "disagree": 0, "too_close_to_tell": 1}}, "DD-r²SCAN against HSE06": {"on_each_member's_sign": {"agree": 3, "disagree": 0}, "on_each_pair's_order": {"agree": 3, "disagree": 0}, "mean_difference": 0.457, "mean_absolute_difference_as_percent_of_the_mean_size": 42.0, "mean_absolute_difference_in_changes_between_members_as_percent_of_their_mean_size": 6.9}, "HISS against HSE06": {"on_each_member's_sign": {"agree": 3, "disagree": 0}, "on_each_pair's_order": {"agree": 3, "disagree": 0}, "mean_difference": 0.483, "mean_absolute_difference_as_percent_of_the_mean_size": 44.5, "mean_absolute_difference_in_changes_between_members_as_percent_of_their_mean_size": 11.1}, "r²SCAN against HSE06": {"on_each_member's_sign": {"agree": 2, "disagree": 1}, "on_each_pair's_order": {"agree": 2, "disagree": 0, "too_close_to_tell": 1}, "mean_difference": -0.707, "mean_absolute_difference_as_percent_of_the_mean_size": 65.0, "mean_absolute_difference_in_changes_between_members_as_percent_of_their_mean_size": 6.9}}}, {"quantity": "the mean of the two charges' relaxation energies, in eV", "methods_and_checks": ["DFT, in supercells of 120 to 224 sites, with the screened hybrid HSE06, r²SCAN with 1/ε∞ of exact exchange (DD-r²SCAN), the middle-range hybrid HISS and plain r²SCAN. Each has its own band edges and its own curves, along the line between the two charges' minima. A small v is a vacancy. These missed their lab check: 20 in HSE06, mostly in GaN, were too large by 0.17 eV on average (53% of their mean), as an offset and not a factor, though changes within a host were good to 28%."], "members": [{"member": "B_Si–v_N", "note": "It lies on site 1 of N's 2 kinds (3 Si at a mean 1.73 Å in the crystal). +1 is never the stable charge.", "HSE06": 2.1, "DD-r²SCAN": 2.12, "HISS": 2.17, "r²SCAN": 1.95}, {"member": "B_Si–C_N", "note": "It lies on site 1 of N's 2 kinds (3 Si at a mean 1.73 Å in the crystal). Its own record has further notes.", "HSE06": 1.52, "DD-r²SCAN": 1.63, "HISS": 1.69, "r²SCAN": 1.3}, {"member": "B_Si–Si_N", "note": "It lies on site 1 of N's 2 kinds (3 Si at a mean 1.73 Å in the crystal). Its own record has further notes.", "HSE06": 1.43, "DD-r²SCAN": 1.49, "HISS": 1.59, "r²SCAN": 1.31}], "agreement": {"margin": 0.03, "all methods": {"on_each_member's_sign": {"agree": 3, "disagree": 0}, "on_each_pair's_order": {"agree": 2, "disagree": 0, "too_close_to_tell": 1}}, "DD-r²SCAN against HSE06": {"on_each_member's_sign": {"agree": 3, "disagree": 0}, "on_each_pair's_order": {"agree": 3, "disagree": 0}, "mean_difference": 0.0633, "mean_absolute_difference_as_percent_of_the_mean_size": 3.8, "mean_absolute_difference_in_changes_between_members_as_percent_of_their_mean_size": 13.4}, "HISS against HSE06": {"on_each_member's_sign": {"agree": 3, "disagree": 0}, "on_each_pair's_order": {"agree": 3, "disagree": 0}, "mean_difference": 0.133, "mean_absolute_difference_as_percent_of_the_mean_size": 7.9, "mean_absolute_difference_in_changes_between_members_as_percent_of_their_mean_size": 14.9}, "r²SCAN against HSE06": {"on_each_member's_sign": {"agree": 3, "disagree": 0}, "on_each_pair's_order": {"agree": 2, "disagree": 0, "too_close_to_tell": 1}, "mean_difference": -0.163, "mean_absolute_difference_as_percent_of_the_mean_size": 9.7, "mean_absolute_difference_in_changes_between_members_as_percent_of_their_mean_size": 14.9}}}, {"quantity": "the classical barrier to capturing an electron, in eV, where the level is in the gap and the curves give one under 2.5", "methods_and_checks": ["DFT, in supercells of 120 to 224 sites, with the screened hybrid HSE06, r²SCAN with 1/ε∞ of exact exchange (DD-r²SCAN), the middle-range hybrid HISS and plain r²SCAN. Each has its own band edges and its own curves, along the line between the two charges' minima. A small v is a vacancy. These missed their lab check: half of 16 in HSE06 were 0.12 to 2.3 eV where the measured activation energy is under 0.09, so a high one doesn't show that the real capture is slow."], "members": [{"member": "B_Si–v_N", "note": "It lies on site 1 of N's 2 kinds (3 Si at a mean 1.73 Å in the crystal). +1 is never the stable charge. HSE06's is 0.4 to 0.6, by where the extension begins. DD-r²SCAN's, HISS's and r²SCAN's rest on an extended curve."}, {"member": "B_Si–C_N", "note": "It lies on site 1 of N's 2 kinds (3 Si at a mean 1.73 Å in the crystal). Its own record has further notes. HSE06's is not found, as the level stops moving."}, {"member": "B_Si–Si_N", "note": "It lies on site 1 of N's 2 kinds (3 Si at a mean 1.73 Å in the crystal). Its own record has further notes. HSE06's is 1.9 to over 2.5, by where the extension begins. r²SCAN's rests on an extended curve. In HSE06 the range of the electron's barrier includes an extension from a point at which two orbitals seem to mix, which tends to be too high."}]}, {"quantity": "the classical barrier to capturing a hole, in eV, where the level is in the gap and the curves give one under 2.5", "methods_and_checks": ["DFT, in supercells of 120 to 224 sites, with the screened hybrid HSE06, r²SCAN with 1/ε∞ of exact exchange (DD-r²SCAN), the middle-range hybrid HISS and plain r²SCAN. Each has its own band edges and its own curves, along the line between the two charges' minima. A small v is a vacancy. These missed their lab check: half of 16 in HSE06 were 0.12 to 2.3 eV where the measured activation energy is under 0.09, so a high one doesn't show that the real capture is slow."], "members": [{"member": "B_Si–v_N", "note": "It lies on site 1 of N's 2 kinds (3 Si at a mean 1.73 Å in the crystal). +1 is never the stable charge.", "HSE06": 0.02, "DD-r²SCAN": 0.0, "HISS": 0.0}, {"member": "B_Si–C_N", "note": "It lies on site 1 of N's 2 kinds (3 Si at a mean 1.73 Å in the crystal). Its own record has further notes."}, {"member": "B_Si–Si_N", "note": "It lies on site 1 of N's 2 kinds (3 Si at a mean 1.73 Å in the crystal). Its own record has further notes.", "HSE06": 0.02, "r²SCAN": 0.02}]}]}